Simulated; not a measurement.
{"material": "amorphous Ta₅₀La₃₁Hf₁₉ oxide", "nominal_atomic_percent": {"Hf": 6.14, "La": 10.02, "O": 67.69, "Ta": 16.16}, "how_its_cells_were_made": "The learned potential PET-MAD-S 1.6 cooled 6 melts of about 99 atoms (starting temperature 4200 to 4500 K) at 93 to 99 K/ps, with its pressure corrected to DFT's, to 45% of their starting temperature, and then to 300 K in a few ps. VASP, in r²SCAN+rVV10 without spin, then relaxed each glass's atoms and volume at 0 K. Springs kept the hot anions from pairing. So fast a quench leaves more disorder than a real glass has, and the composition may really crystallise or unmix.", "cell": "Number 3 of 6. One cell's values scatter about the glass's.", "atoms_in_the_cell": {"Hf": 6, "La": 10, "O": 67, "Ta": 16}, "structure": {"method": "A learned potential's quench, last relaxed in r²SCAN+rVV10 by our DFT code.", "cubic_cell_side_angstrom": 11.329, "positions_angstrom": {"Hf": [[1.29, 9.49, 0.34], [2.4, 0.57, 3.87], [1.29, 1.38, 9.87], [0.15, 6.31, 2.0], [0.28, 3.45, 7.07], [6.1, 8.17, 5.94]], "La": [[5.9, 0.75, 5.3], [4.05, 5.51, 7.91], [6.59, 10.09, 8.91], [10.22, 3.41, 0.28], [6.01, 2.48, 9.54], [4.17, 0.12, 0.24], [9.03, 3.37, 4.13], [0.94, 6.8, 5.84], [4.21, 5.92, 3.73], [0.83, 6.22, 9.5]], "O": [[1.9, 5.0, 1.98], [3.23, 10.1, 4.36], [4.26, 4.1, 2.35], [1.49, 4.99, 7.47], [4.26, 3.2, 7.64], [10.67, 7.15, 7.76], [10.74, 9.71, 11.26], [5.15, 0.66, 7.65], [8.0, 5.67, 8.24], [6.36, 2.61, 3.77], [7.55, 2.68, 7.65], [3.49, 8.97, 0.92], [7.6, 5.11, 3.51], [9.1, 9.29, 9.1], [7.52, 5.47, 0.82], [2.53, 10.58, 7.71], [1.72, 8.65, 9.88], [8.29, 1.55, 5.33], [1.45, 1.89, 7.76], [5.88, 9.81, 4.71], [9.76, 4.51, 6.51], [0.18, 5.78, 3.95], [6.57, 1.87, 1.07], [3.5, 1.33, 5.56], [10.08, 10.94, 6.62], [5.13, 6.47, 5.86], [0.14, 3.15, 5.08], [2.5, 4.71, 4.75], [6.64, 7.91, 1.53], [1.19, 8.01, 1.78], [4.42, 9.55, 9.97], [7.62, 8.06, 7.16], [4.26, 2.74, 0.32], [10.79, 3.99, 2.46], [4.9, 8.87, 7.43], [5.75, 4.93, 9.63], [8.23, 3.86, 10.08], [4.66, 8.26, 3.07], [1.86, 11.29, 11.06], [5.97, 0.41, 10.28], [8.5, 0.47, 8.99], [8.02, 10.47, 3.05], [7.3, 10.91, 6.8], [6.43, 7.48, 10.31], [4.2, 6.19, 0.81], [2.39, 7.45, 4.05], [0.15, 11.1, 8.83], [2.56, 7.46, 7.54], [10.05, 2.2, 7.61], [9.06, 6.78, 10.13], [9.0, 1.79, 2.12], [0.68, 9.09, 6.21], [8.51, 11.02, 0.14], [1.83, 2.31, 2.99], [3.31, 1.41, 9.48], [0.99, 0.4, 5.27], [5.98, 10.62, 1.67], [4.26, 1.06, 2.83], [11.27, 5.58, 0.17], [7.25, 7.73, 4.0], [3.85, 7.17, 9.66], [10.73, 4.12, 9.0], [10.67, 1.3, 10.67], [9.59, 7.0, 2.23], [1.47, 2.93, 11.3], [1.87, 10.54, 2.29], [2.79, 4.9, 10.18]], "Ta": [[7.83, 0.45, 1.64], [9.92, 10.93, 10.03], [8.93, 3.91, 8.13], [7.83, 6.57, 2.42], [2.92, 4.12, 0.5], [3.21, 8.94, 8.53], [1.15, 3.94, 3.65], [7.34, 5.72, 10.27], [3.5, 1.52, 7.51], [5.26, 2.53, 2.3], [2.86, 8.91, 2.98], [8.73, 0.82, 7.01], [6.45, 9.28, 2.94], [0.65, 10.76, 6.82], [9.01, 7.54, 8.39], [4.68, 7.69, 11.23]]}}, "density": {"method": "The volume that VASP's r²SCAN+rVV10 gave after the learned potential's quench.", "known_error": "It was 4% from the measured density (root mean square) in 45 oxide glasses and dense films.", "g_per_cm3": 7.34}, "thermal_conductivity": {"method": "Calculated by the harmonic theory of Allen and Feldman, in r²SCAN+rVV10 without spin, by our plane-wave PAW DFT code. That relaxed the cell's atoms again at its volume, to 0.003 eV/Å, and found its force constants by perturbation theory, at 500 eV and Γ. They were interpolated to 4×4×4 wavevectors, with the long-ranged forces of the Born charges. A mode's diffusivity sums its couplings to the others by the heat flux, and we gave that sum's delta function a Gaussian's standard deviation of 1 meV, which is four spacings of the lower half of the modes. The modes have Bose–Einstein statistics, and the structure is frozen at every temperature. Anharmonicity, the long free paths of sound waves, any electrons' heat and a film's interfaces are left out.", "known_error": "It usually reads low, and it failed its check on films. For about 55 bulk oxide glasses at room temperature, it gave a median 0.8 of the measured value, and 0.65 to 1.1 for eight in ten. About a quarter of those were measured as diffusivities, which we multiplied by our own heat capacities. For 19 oxide and nitride films the median was 0.8 too, but that range was 0.5 to 1.6, and it predicted the changes between one laboratory's films no better than assuming none. In–Zn and In–Ga–Zn oxides read 0.45 to 0.75, and no oxide of Hf or Zr could be checked. Other temperatures are nearly unchecked, and the cold values can be much lower still, as Si₃N₄'s was at 100 K.", "cautions": ["Some of these results are doubtful; see the notes after them."], "at_300_k_w_per_m_k": 0.658, "along_x_y_and_z_at_300_k_w_per_m_k": [0.647, 0.692, 0.634], "by_temperature_w_per_m_k": {"100 K": 0.358, "150 K": 0.469, "200 K": 0.552, "250 K": 0.613, "300 K": 0.658, "400 K": 0.716, "500 K": 0.749, "600 K": 0.769}, "notes_on_the_results": {"cautions": ["In this cell, some interpolated modes away from Γ are imaginary, and are left out."]}}, "dielectric_response": {"method": "Perturbation theory in r²SCAN+rVV10 by our DFT code, on a shifted 2×2×2 mesh, with the ions' part from the harmonic modes at Γ. One soft mode can dominate that part in a cell.", "known_error": "These weren't themselves checked against measurements. In 356 oxide cells both constants were a median 2% above those of a method in VASP, whose static constant erred by about 25% against measured oxides. That one was 1.6 to 1.8 times too high for five of nine films with much La or Zr, and only 0.4 to 0.6 of the four highest measured constants, those of Nb₂O₅, SrTa₂O₆, LaLuO₃ and a bismuth borate.", "electronic_dielectric_constant": 4.08, "static_dielectric_constant": 22.7, "mean_born_charges_e": {"Hf": 5.12, "La": 4.38, "O": -2.45, "Ta": 5.6}}, "run_times": ["r²SCAN+rVV10 relaxation, perturbation theory with a field and Allen–Feldman sums in our DFT code (99 atoms): 728 s on 16 vCPUs (AMD EPYC)."]}